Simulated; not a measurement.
{"formula": "RhBi2", "space_group": "P2_1/c", "property": "Seebeck coefficient against doping and temperature", "of": {"carriers": "electrons"}, "method": {"name": "Boltzmann equation at a constant relaxation time, on HSE06's bands with spin–orbit coupling, as our own script fitted them to its levels and r²SCAN's", "program": "The DFT code and BoltzTraP2 26.3.1", "known_error": "In our tests on five undoped semimetals at 300 K, it had the wrong sign in two, and missed the measured coefficients by 8 to 79 μV/K, while it gave another, Fe₂VAl, a false gap of about 1 eV. In later tests with the DFT code on ScAs and WSi₂, whose bands overlap by over 1 eV, it had the right signs, and missed their small coefficients by up to 7 μV/K. Our only test on a doped crystal whose bands overlap by over 0.1 eV in r²SCAN was Cu₃SbSe₄, which is really a semiconductor, and there it missed measured coefficients by up to 370 μV/K."}, "notes": ["BoltzTraP2 interpolated the bands from 835 k-points that symmetry leaves distinct, and misses further points near the edges by about 5 meV.", "Each mass is that of one parabolic band with as many electrons and the same conductivity or Seebeck coefficient. Those are of the electrons alone, and count the undoped crystal's own among them.", "The values without an axis are for grains of all orientations side by side. In so low a symmetry the axes are the conductivity's principal ones, which are found anew at each doping and temperature.", "While one sign of carrier conducts, the coefficient depends on how the relaxation time changes with energy, and not on its length. The second set of values has scattering in proportion to the density of states, which in doped crystals missed measurements by more, nearly always falling short, and sometimes had the wrong sign. Among undoped semimetals it had the measured sign in CoSi, NbP, NbAs, TaAs and ScAs, but on r²SCAN's bands not in Fe₂VAl.", "Doping only moves the Fermi level in the static crystal's bands, which is crude at 10²¹ per cm³. Phonon drag and polarons are left out, and whether the crystal can be so doped or so heated isn't calculated."], "caution": "Some of these results are doubtful; see the notes after them.", "values": {"net_doping_per_cm3": [1e+18, 1e+19, 1e+20, 1e+21], "seebeck_coefficient_microvolt_per_K": {"300 K": [33, 26, -50, -41], "600 K": [14, 10, -33, -77], "900 K": [-2, -4, -25, -93]}, "seebeck_coefficient_with_scattering_by_density_of_states_microvolt_per_K": {"300 K": [-35, -36, -25, 3], "600 K": [-29, -30, -30, -9], "900 K": [-27, -28, -29, -22]}, "seebeck_coefficient_by_axis_microvolt_per_K": {"best conducting": {"300 K": [32, 26, -39, -37], "600 K": [27, 23, -44, -69], "900 K": [-10, -12, -31, -84]}, "second": {"300 K": [22, 14, -59, -34], "600 K": [0, -4, -15, -66], "900 K": [19, 17, -2, -79]}, "third": {"300 K": [60, 52, -56, -54], "600 K": [14, 8, -47, -101], "900 K": [-23, -25, -52, -121]}}, "conductivity_over_relaxation_time_1e18_per_ohm_m_s": {"300 K": [12, 12, 13, 70], "600 K": [22, 22, 22, 66], "900 K": [34, 34, 34, 63]}, "conductivity_over_relaxation_time_by_axis_1e18_per_ohm_m_s": {"best conducting": {"300 K": [16, 16, 17, 85], "600 K": [26, 26, 27, 78], "900 K": [39, 39, 40, 74]}, "second": {"300 K": [14, 14, 17, 68], "600 K": [26, 26, 26, 64], "900 K": [39, 39, 38, 62]}, "third": {"300 K": [6.6, 6.4, 6.7, 57], "600 K": [13, 13, 14, 55], "900 K": [24, 24, 24, 55]}}, "undoped_seebeck_coefficient_microvolt_per_K": {"300 K": 34, "600 K": 14, "900 K": -2}, "undoped_seebeck_coefficient_with_scattering_by_density_of_states_microvolt_per_K": {"300 K": -35, "600 K": -29, "900 K": -27}, "undoped_seebeck_coefficient_by_axis_microvolt_per_K": {"best conducting": {"300 K": 33, "600 K": 28, "900 K": -10}, "second": {"300 K": 23, "600 K": 1, "900 K": 19}, "third": {"300 K": 61, "600 K": 15, "900 K": -22}}, "undoped_conductivity_over_relaxation_time_1e18_per_ohm_m_s": {"300 K": 12, "600 K": 22, "900 K": 34}, "undoped_conductivity_over_relaxation_time_by_axis_1e18_per_ohm_m_s": {"best conducting": {"300 K": 16, "600 K": 26, "900 K": 39}, "second": {"300 K": 14, "600 K": 26, "900 K": 39}, "third": {"300 K": 6.6, "600 K": 13, "900 K": 24}}, "undoped_carriers_of_each_sign_per_cm3": {"300 K": 5.8e+19, "600 K": 1.3e+20, "900 K": 2.5e+20}, "fermi_level_above_the_conduction_band_bottom_eV": {"300 K": [0.12, 0.12, 0.16, 0.36], "600 K": [0.13, 0.14, 0.16, 0.34], "900 K": [0.15, 0.15, 0.17, 0.32]}, "conductivity_mass_in_electron_masses": {"300 K": [0.23, 0.24, 0.26, 0.4], "600 K": [0.3, 0.3, 0.31, 0.43], "900 K": [0.37, 0.37, 0.38, 0.47]}, "seebeck_mass_in_electron_masses": {"300 K": [0.54, 0.55, 0.74, 1.4], "600 K": [0.88, 0.89, 0.96, 1.4], "900 K": [1.1, 1.1, 1.1, 1.4]}, "highest_power_factor_over_relaxation_time_1e10_W_per_m_K2_s": {"300 K": 13, "600 K": 39, "900 K": 55}, "doping_at_that_power_factor_per_cm3": {"300 K": 4e+20, "600 K": 9e+20, "900 K": 1e+21}, "seebeck_coefficient_at_that_power_factor_microvolt_per_K": {"300 K": -60, "600 K": -81, "900 K": -93}, "overlap_of_these_bands_eV": 0.14}, "structure": {"cell": {"a": 6.95, "b": 6.859, "c": 7.005, "beta": 117.03}, "sites": [["Rh", "4e", 0.2289, -0.0009, 0.2148], ["Bi", "4e", 0.1532, 0.1419, 0.8294], ["Bi", "4e", 0.3532, 0.6406, 0.1284]], "relaxed_in": "r²SCAN", "starting_structure": "a measured one from the Crystallography Open Database"}, "ground_state": {"method": "r²SCAN", "program": "dft", "energy_above_hull_meV_per_atom": 0, "magnetic_order": "none"}, "notes_on_the_results": {"notes": ["The bands are r²SCAN's, corrected by a fit to HSE06's own levels at 51 k-points. Near the edges the fit misses a point that is left out of it by about 13 meV, on average.", "The bands have an overlap of 0.14 eV, against an overlap of 0.17 eV in r²SCAN with spin–orbit coupling. A narrow gap or an overlap can change much with the method, and these results with it.", "Within 0.3 eV of their bottom, the conduction bands have minima at a point near k = (0.5, 0.47, −0.5) (2 valleys), at the zone-boundary point k = (0.5, 0, 0) (one valley, 0.09 eV higher), at the zone-boundary point k = (0.5, 0.5, −0.5) (one valley, 0.14 eV higher), at a point near k = (0.25, 0.45, 0.25) (2 valleys, 0.18 eV higher) and further off at other points. Here k is in the reciprocal axes of the conventional cell. Valleys with a barrier of under 15 meV between them count as one.", "If the real crystal has a gap, even HSE06 may leave it too narrow or closed, since the structure was relaxed without one, which can move the bonds that set it.", "The undoped crystal's own electrons and holes change the coefficient by 10 μV/K or more up to 10²⁰ per cm³ at 300 K, up to 10²⁰ at 600 K and up to 10²¹ at 900 K, and the second set's often at heavier doping and lower temperature too. Those values, of which some even have their sign reversed, hang on the overlap, and on giving electrons and holes the same relaxation time.", "The undoped values hang on the overlap, and the coefficient above all on the assumption that electrons and holes have the same relaxation time. At 300 and 600 K the two sets disagree even in its sign, so the bands alone don't settle it.", "The highest power factor is sought among the dopings of 10¹⁷ to 10²¹ per cm³ that give the coefficient the carriers' own sign, and leave the Fermi level within 0.5 eV of the overlap. At 900 K it is still rising at one of those limits. At 300, 600 and 900 K its coefficient is under 100 μV/K in size, so the carriers' own conduction of heat would leave a poor thermoelectric.", "The remaining notes are on the crystal's structure and ground state.", "Spin–orbit coupling takes the ground state's density of states at the Fermi level from 0.17 to 0.11 per eV per atom."]}, "run_times": {"this_property": ["r²SCAN+SOC single point with band energies, 18 runs (12 atoms, 180 k-points): from 33 s (bands at 9 k-points) to 71 s (bands at 71 k-points) on 16 vCPUs (AMD EPYC), summing to 18 min.", "Gaussian-process model of a hybrid's correction to the bands, 4 runs: 3 to 4 s each on 4 vCPUs (AMD EPYC), summing to 15 s.", "HSE06+SOC single point with band energies, 7 runs (12 atoms, 20 k-points, bands at 6 k-points, light settings): 72 to 93 s each on 32 vCPUs (AMD EPYC), summing to 9.9 min.", "BoltzTraP2, band interpolation and Boltzmann transport (12 atoms, 11 bands, 835 irreducible k-points): 29 s on 4 vCPUs (AMD EPYC).", "BoltzTraP2, band interpolation and search for valleys (12 atoms, 11 bands, 835 irreducible k-points): 24 s on 4 vCPUs (AMD EPYC).", "Together these used 10 vCPU-hours."]}}